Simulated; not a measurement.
{"formula": "KTaF6", "space_group": "P4_2/mcm", "property": "refractive index and optical absorption", "method": {"name": "r²SCAN by independent particles, moved to HSE06's gap, without excitons, local fields, phonons or spin–orbit coupling", "program": "dft", "known_error": "In our tests on 54 crystals with direct gaps over 1.2 eV, it missed the refractive index measured below the gap by 3% on average, while Abbe numbers were about a quarter too high, and absorption near the edge was often only half the measured."}, "notes": ["The onsets share the error of HSE06's gap. We have no test on such crystals, and in our tests on other compounds of early transition metals HSE06 was usually wider than the measured gap, mostly an edge of absorption, by 0.4 to 1.0 eV.", "The remaining notes are on the crystal's structure and ground state.", "The gap of a halide in r²SCAN is typically 25 to 35% too narrow, by our tests.", "With spin–orbit coupling a gap in r²SCAN is usually too narrow, so it needn't be nearer the real one than the gap without."], "caution": "Some of these results are doubtful; see the notes after them.", "structure": {"cell": {"a": 5.265, "c": 9.669}, "sites": [["K", "2b", 0, 0, 0.25], ["Ta", "2c", 0.5, 0.5, 0], ["F", "4i", 0.2428, 0.2428, 0], ["F", "8o", 0.3179, 0.3179, 0.3618]], "relaxed_in": "r²SCAN", "starting_structure": "a calculated one from the Materials Project"}, "values": {"refractive_index_at_long_wavelengths": 1.45, "electronic_permittivity": 2.1, "refractive_index_at_589_nm": 1.46, "birefringence_at_long_wavelengths": 0.003, "birefringence_at_589_nm": 0.003, "abbe_number": 72, "onset_of_direct_absorption_at_1_per_μm_eV": 8.71, "onset_above_band_gap_eV": 0.08, "onset_of_direct_absorption_at_10_per_μm_eV": 8.91, "direct_absorption_at_589_nm_per_μm": 0, "efficiency_of_an_ideal_solar_cell_0.5_μm_thick_by_direct_absorption_percent": 0.0}, "ground_state": {"method": "r²SCAN", "program": "dft", "energy_above_hull_meV_per_atom": 0, "magnetic_order": "none"}, "notes_on_the_results": {"notes": ["Every transition is moved up by 1.53 eV, which makes the least direct gap 8.65 eV, as in HSE06. The band gap in HSE06 is 8.63 eV, and without phonons nothing is absorbed between the two.", "The transition across r²SCAN's least direct gap, at Γ, is forbidden or nearly so: its Kane energy 2|p|²/m is under 0.01 eV. The first transition at that point whose mean Kane energy is 1 eV or more lies 0.30 eV higher.", "The polarisations' onsets lie close together: their spread, from where one reaches 1 per μm to where all do, is 0.01 eV.", "Up to 16 eV, the mean ε₂, smoothed by 0.1 eV, has peaks of 7.8 at 9.4 eV, 1.8 at 10.1 eV and 3.3 at 14.0 eV.", "Spin–orbit coupling, which is left out, narrows the least direct gap by 0.12 eV, and may move the onsets by as much."]}, "run_times": {"this_property": ["HSE06 single point with band energies (16 atoms, 18 k-points, bands at 5 k-points): 5 s on 16 vCPUs (AMD EPYC).", "r²SCAN single point with independent-particle optics (16 atoms, 64 k-points, 137 bands, k·p interpolation between the k-points): 55 s on 4 vCPUs (Intel Xeon).", "r²SCAN single point with independent-particle optics (16 atoms, 64 k-points, 1 k-point for the optics, 50 empty bands): 20 s on 4 vCPUs (Intel Xeon).", "Together these used 6.3 vCPU-minutes."]}}